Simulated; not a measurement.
{"formula": "Rb2KCoF6", "space_group": "C2/m", "property": "lattice thermal conductivity", "of": {"temperature_K": 300}, "method": {"name": "harmonic phonons by finite displacements in r²SCAN+U", "program": "Our DFT code for the forces and phonopy 4.13 for the interpolation, with our own scripts for the force constants and sums", "known_error": "In our tests of r²SCAN, 11 of 136 crystals with a measured structure had an imaginary mode, and in 7 crystals whose lowest mode was at 20i to 73i cm⁻¹, VASP's lay within 9 cm⁻¹ of it."}, "notes": ["Wavevectors q are in the reciprocal axes of the conventional cell.", "The remaining notes are on the crystal's structure and ground state.", "In our tests on five chlorides and bromides, the gap in r²SCAN with a U was up to 1.5 eV too narrow. We have tested no fluoride, whose gap may be several eV too narrow.", "r²SCAN+U can choose the wrong magnetic order, or give one to a crystal that really has none.", "With a U, an order of the d orbitals can distort a crystal far more than it really does."], "caution": "Some of these results are doubtful; see the notes after them.", "structure": {"cell": {"a": 10.757, "b": 6.196, "c": 6.255, "beta": 124.67}, "sites": [["Rb", "4i", 0.2477, 0, 0.7454], ["K", "2a", 0, 0, 0], ["Co", "2d", 0, 0.5, 0.5], ["F", "4i", 0.2831, 0, 0.2382], ["F", "8j", 0.0243, 0.2792, 0.3137]], "relaxed_in": "r²SCAN+U (U = 2.3 eV on Co)", "starting_structure": "a calculated one from the Materials Project"}, "values": {"conductivity_W_per_m_K": null}, "ground_state": {"method": "r²SCAN+U", "program": "our DFT code", "energy_above_hull_meV_per_atom": 0, "magnetic_order": "antiferromagnetic"}, "notes_on_the_results": {"notes": ["No conductivity was calculated, since the Boltzmann equation needs every phonon to be real.", "There are imaginary modes at 4 of the 6 wavevectors that were calculated. The lowest calculated mode is 21i cm⁻¹ at q = (0, 0, 1/2). It has 56% of its kinetic energy on F and 40% on Rb. F moves furthest. So the crystal would probably distort at 0 K, unless zero-point motion prevents it. Heat can make such a structure stable, which harmonic phonons can't show.", "Its d or f orbitals are ordered, and how its modes split depends on which of their states the search found.", "The remaining notes are on the crystal's structure and ground state.", "The crystal's relaxation began in space group Fm-3m with 10 atoms in the primitive cell, and didn't keep that symmetry.", "Against the structure on which the magnetic orders were first compared, the lowest one's relaxation strains the crystal by up to 1.1% and shifts atoms by up to 0.28 Å."]}, "run_times": {"this_property": ["Our DFT code, r²SCAN+U single point, 85 runs (spin-polarised): from 13 s (20 atoms, 64 k-points) to 81 s (40 atoms, 32 k-points) on 16 vCPUs, summing to 62 min.", "Our DFT code, PBEsol+U single point, 4 runs (20 atoms, spin-polarised): from 12 s (18 k-points, light settings) to 17 s (30 k-points) on 4 vCPUs (AMD EPYC), summing to 58 s.", "Our DFT code, PBEsol+U single point (20 atoms, 108 k-points, spin-polarised): 15 s on 16 vCPUs (AMD EPYC).", "Our DFT code, PBEsol+U search for the lowest filling of the orbitals, 2 runs (20 atoms, 15 k-points, spin-polarised, light settings): 17 to 74 s each on 4 vCPUs (AMD EPYC).", "Our DFT code, PBEsol+U relaxation (20 atoms, 30 k-points, spin-polarised, 7 steps): 17 s on 16 vCPUs (AMD EPYC).", "Our DFT code, PBEsol+U single point with band energies, 2 runs (20 atoms, 108 k-points, spin-polarised): 24 s (bands at 57 k-points) and 30 s (bands at 79 k-points) on 16 vCPUs (AMD EPYC).", "Our DFT code, PBEsol+U DFPT permittivity and Born charges with their ground state (20 atoms, 64 k-points, further k-points of its own for the field's response, spin-polarised): 2.8 min on 16 vCPUs (AMD EPYC).", "phonopy, phonon spectrum and thermal properties from given force constants (10 atoms): 5 s on 4 vCPUs (AMD EPYC).", "phonopy, phonon density of states from given force constants (10 atoms): 3 s on 4 vCPUs (AMD EPYC).", "Together these used 18 vCPU-hours."]}}